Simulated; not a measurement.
{"formula": "Al2Mo3O12", "space_group": "Pbcn", "property": "point defect", "of": {"defect": "Mo on Al's site"}, "method": {"name": "HSE06 supercell at one k-point, with the atoms held where r²SCAN left them after a search in PBEsol, and corrected for its size", "program": "VASP 6.6.1, with our DFT code for the band gap and the permittivities, and pydefect 0.10.1 for the correction", "known_error": "This sort of defect wasn't checked systematically, but donors' levels deeper than 0.1 eV were 0.3 eV from measured ones on average, and anion vacancies' 0.5 eV."}, "notes": ["Charges from +3 to −3 were calculated, in a supercell of 68 atoms whose images lie 9.0 Å apart. There, at one mean-value k-point, away from Γ, VASP relaxed 25 defect structures with PBEsol, and then, with r²SCAN, the best at each charge that the defect held. A relaxation stops, often at its first step in the second functional, once it is predicted to gain under 4 meV more in the first or 8 meV in the second, and that gain is counted. One that runs out of steps may have up to 50 meV left. The size correction (after Kumagai and Oba) uses a static permittivity of 6.3 to 6.7 by axis.", "Where Mo has a partly filled d or f shell, its levels are less sure, since its structures and spins are r²SCAN's, and a hybrid too can misplace such a shell.", "Each charge's spin was chosen in PBEsol, at a k-point that splits degenerate levels, so a higher one may be the true one. Only the nearest neighbours are listed, so longer bonds may be left out.", "The remaining notes are on the crystal's structure and ground state.", "In a wide-gap oxide of Ti, V, Nb, Ta, Mo or W, the gap in r²SCAN is typically 0 to 15% below the measured edge of absorption, by our tests."], "caution": "Some of these results are doubtful; see the notes after them.", "values": {"host_band_gap_eV": 5.28, "stable_charges": [3, 2, 1, 0, -1], "transition_levels": [{"charges": "+3/+2", "above_valence_band_eV": 1.02, "below_conduction_band_eV": 4.26}, {"charges": "+2/+1", "above_valence_band_eV": 1.97, "below_conduction_band_eV": 3.31}, {"charges": "+1/0", "above_valence_band_eV": 2.91, "below_conduction_band_eV": 2.37}, {"charges": "0/-1", "above_valence_band_eV": 5.12, "below_conduction_band_eV": 0.16}]}, "structure": {"cell": {"a": 12.541, "b": 9.048, "c": 9.13}, "sites": [["Al", "8d", 0.1195, 0.2502, 0.0356], ["Mo", "4c", 0, 0.5242, 0.25], ["Mo", "8d", 0.1452, 0.1019, 0.3799], ["O", "8d", 0.0208, 0.1796, 0.4239], ["O", "8d", 0.0628, 0.3652, 0.8825], ["O", "8d", 0.0965, 0.4102, 0.1667], ["O", "8d", 0.1401, 0.0906, 0.9069], ["O", "8d", 0.1722, 0.1365, 0.1935], ["O", "8d", 0.2439, 0.1802, 0.4929]], "relaxed_in": "r²SCAN", "starting_structure": "a calculated one from the Materials Project"}, "ground_state": {"method": "r²SCAN", "program": "our DFT code", "energy_above_hull_meV_per_atom": 0, "magnetic_order": "none"}, "notes_on_the_results": {"notes": ["VASP then ran HSE06 on seven of the defect's structures and on the perfect cell, with the atoms held. Those are the states that were stable in r²SCAN or might become so, and the hybrid hasn't tested any other charge. The valence-band top is the perfect cell's highest level, moved by r²SCAN's step from its k-point to the true top, and the gap of 5.3 eV is HSE06's by our DFT code.", "As the Fermi level rises through the gap, the defect's charge goes from +3 to +2, then +1, then 0, then −1. (+3/+2) lies 1.02 eV above the valence-band top and 4.26 eV below the conduction-band bottom. (+2/+1) lies 1.97 eV above the valence-band top and 3.31 eV below the conduction-band bottom. (+1/0) lies 2.91 eV above the valence-band top and 2.37 eV below the conduction-band bottom. (0/−1) lies 5.12 eV above the valence-band top and 0.16 eV below the conduction-band bottom.", "Counting from the valence-band top, the study from r²SCAN's energies, in the same gap, has (+3/+2) at 1.23 eV; (+2/+1) at 2.10 eV; (+1/0) at 2.92 eV; (0/−1) at 4.82 eV; (−1/−2) at 5.24 eV.", "At a charge of +3, it has 6 O at 1.83 to 1.94 Å, where Al had 6 O at 1.87 to 1.91 Å. At a charge of +2, with one unpaired electron and 78% of the atoms' spin on one Mo, it has 6 O at 1.85 to 1.96 Å, where Al had 6 O at 1.87 to 1.91 Å. At a charge of +1, with two unpaired electrons and 80% of the atoms' spin on one Mo, it has 6 O at 1.93 to 2.02 Å, where Al had 6 O at 1.87 to 1.91 Å. At a charge of 0, with three unpaired electrons and 73% of the atoms' spin on one Mo, it has 6 O at 1.99 to 2.03 Å, where Al had 6 O at 1.87 to 1.91 Å. At a charge of −1, with two unpaired electrons and 76% of the atoms' spin on one Mo, it has 6 O at 1.98 to 2.01 Å, where Al had 6 O at 1.87 to 1.91 Å.", "At a charge of +3, HSE06 leaves a force of 1.0 eV/Å, net of any in the perfect cell, on an atom, so that state might gain up to some tenths of an eV by relaxing.", "In the study in r²SCAN, the last electron at a charge of −1 is bound hardly more deeply, if at all, than one that traps itself in the perfect crystal, which gains 0.88 eV with its self-interaction avoided. So it may belong or pass to the host, and that charge may not be stable. In such a compound of Mo, HSE06's gap may be too wide as well as too narrow, and the levels' depths err with it."]}, "run_times": {"this_property": ["Our DFT code, r²SCAN single point (68 atoms, 8 k-points): 30 s on 4 vCPUs (Intel Xeon).", "Our DFT code, HSE06 single point with band energies (68 atoms, 4 k-points, bands at 2 k-points): 4.0 min on 32 vCPUs (AMD EPYC).", "Our DFT code, r²SCAN single point with band energies (68 atoms, 24 k-points, bands at 4 k-points): 24 s on 16 vCPUs (AMD EPYC).", "Our DFT code, r²SCAN DFPT Γ-point phonons, permittivity and Born charges with their ground state (68 atoms, 8 k-points, further k-points of its own for the field's response): 5.5 min on 16 vCPUs (AMD EPYC).", "pydefect, finite-size charge corrections, 34 runs: 2 to 4 s each on 4 vCPUs, summing to 89 s.", "Its runs, timed or not, include those on the perfect crystal, and the semilocal search for the defect's structures."]}}